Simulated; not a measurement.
{"formula": "Al4SiC4", "space_group": "P6_3mc", "property": "phonon spectrum", "method": {"name": "harmonic phonons by finite displacements in r²SCAN", "program": "The DFT code for the forces and phonopy 4.13 for the interpolation, with our own scripts for the force constants and sums", "known_error": "In our tests of r²SCAN on insulators without moments, the highest optical frequency at Γ, without any longitudinal shift, was typically 1.3% from the measured one (91 crystals) and the entropy at 298 K 1.2% (62), with nine in ten within about 6 and 4%, but one soft polar mode was 30% too low."}, "notes": ["The force constants are from frozen waves at 8 distinct wavevectors, on a superlattice that is at least 11 Å across.", "The LO–TO splitting is from Born charges and ε∞ found by perturbation theory with r²SCAN.", "The sums over the modes are given whether or not the crystal survives to each temperature, and leave out anharmonicity and thermal expansion.", "An instability between the calculated wavevectors could be missed, as could a weak one to a uniform strain.", "The Debye temperature is that of a Debye spectrum with the same mean frequency, and can lie far from the usual one, which rests on the sound waves.", "The dispersion's lines are in the reciprocal axes of the conventional cell, and run from Γ up to the wave that doubles the primitive cell. A point with * is interpolated, which is least sure for the lowest branches, and can make a real mode imaginary. At ζ = 0 the longitudinal modes have their shift for that direction.", "The remaining notes are on the crystal's structure and ground state.", "The gap in r²SCAN is typically 20 to 30% too narrow, by our tests."], "caution": "The crystal's structure or ground state is in some doubt; see the notes after the results.", "structure": {"cell": {"a": 3.276, "c": 21.689}, "sites": [["Al", "2a", 0, 0, 0], ["Al", "2b", "1/3", "2/3", 0.0849], ["Al", "2b", "1/3", "2/3", 0.3035], ["Al", "2b", "1/3", "2/3", 0.8956], ["Si", "2a", 0, 0, 0.1858], ["C", "2a", 0, 0, 0.1], ["C", "2a", 0, 0, 0.3488], ["C", "2b", "1/3", "2/3", 0.2132], ["C", "2b", "1/3", "2/3", 0.9836]], "relaxed_in": "r²SCAN", "starting_structure": "a measured one from the Crystallography Open Database"}, "values": {"has_imaginary_modes": false, "highest_frequency_cm-1": 917, "optical_frequencies_at_gamma_cm-1": [85, 85, 103, 103, 151, 151, 172, 175, 196, 196, 212, 212, 276, 276, 282, 282, 292, 292, 292, 295, 295, 318, 363, 409, 434, 476, 476, 476, 476, 536, 537, 590, 609, 609, 609, 609, 648, 746, 784, 784, 784, 784, 805, 805, 805, 805, 835, 843, 879, 896, 913], "frequencies_at_zone_boundary_cm-1": {"A": [48, 48, 48, 48, 88, 88, 133, 133, 133, 133, 205, 205, 205, 205, 251, 251, 279, 279, 279, 279, 294, 294, 294, 294, 355, 355, 421, 421, 476, 476, 476, 476, 545, 545, 609, 609, 609, 609, 647, 647, 784, 784, 784, 784, 805, 805, 805, 805, 834, 834, 879, 879, 913, 913], "M": [192, 197, 205, 219, 235, 247, 252, 262, 270, 273, 283, 291, 304, 320, 325, 327, 348, 370, 372, 372, 392, 402, 456, 461, 473, 482, 502, 502, 512, 518, 552, 559, 571, 571, 592, 599, 649, 659, 669, 678, 719, 722, 735, 737, 773, 773, 788, 788, 809, 809, 822, 823, 842, 843], "L": [194, 194, 211, 211, 241, 241, 262, 262, 267, 267, 287, 287, 312, 312, 326, 326, 358, 358, 372, 372, 398, 398, 460, 460, 475, 475, 502, 502, 516, 516, 555, 555, 571, 571, 596, 596, 653, 653, 675, 675, 721, 721, 736, 736, 773, 773, 788, 788, 809, 809, 822, 822, 842, 842]}, "dispersion_cm-1": {"(ζ, 0, 0)": {"ζ = 0": [0, 0, 0, 85, 85, 103, 103, 151, 154, 172, 175, 196, 196, 212, 212, 276, 276, 282, 282, 292, 292, 293, 295, 295, 318, 363, 409, 434, 476, 476, 476, 536, 537, 537, 590, 609, 609, 609, 648, 657, 746, 784, 784, 784, 790, 805, 805, 805, 835, 843, 879, 896, 908, 913], "ζ = 1/4*": [159, 169, 173, 178, 193, 203, 213, 215, 238, 260, 268, 276, 286, 293, 302, 303, 313, 336, 341, 342, 343, 346, 372, 395, 402, 407, 420, 468, 473, 498, 510, 510, 544, 549, 595, 595, 625, 629, 666, 673, 722, 735, 763, 767, 790, 790, 810, 810, 822, 828, 855, 859, 904, 905], "ζ = 1/2": [192, 197, 205, 219, 235, 247, 252, 262, 270, 273, 283, 291, 304, 320, 325, 327, 348, 370, 372, 372, 392, 402, 456, 461, 473, 482, 502, 502, 512, 518, 552, 559, 571, 571, 592, 599, 649, 659, 669, 678, 719, 722, 735, 737, 773, 773, 788, 788, 809, 809, 822, 823, 842, 843]}, "(ζ, ζ, 0)": {"ζ = 0": [0, 0, 0, 85, 85, 103, 103, 151, 154, 172, 175, 196, 196, 212, 212, 276, 276, 282, 282, 292, 292, 293, 295, 295, 318, 363, 409, 434, 476, 476, 476, 536, 537, 537, 590, 609, 609, 609, 648, 657, 746, 784, 784, 784, 790, 805, 805, 805, 835, 843, 879, 896, 908, 913], "ζ = 1/3": [212, 212, 234, 238, 253, 253, 269, 269, 285, 301, 322, 322, 344, 365, 366, 366, 386, 386, 410, 410, 415, 433, 461, 461, 466, 466, 469, 474, 542, 542, 553, 555, 600, 601, 616, 616, 623, 623, 664, 664, 709, 709, 724, 724, 744, 744, 787, 788, 806, 806, 837, 837, 858, 858], "ζ = 1/2": [192, 197, 205, 219, 235, 247, 252, 262, 270, 273, 283, 291, 304, 320, 325, 327, 348, 370, 372, 372, 392, 402, 456, 461, 473, 482, 502, 502, 512, 518, 552, 559, 571, 571, 592, 599, 649, 659, 669, 678, 719, 722, 735, 737, 773, 773, 788, 788, 809, 809, 822, 823, 842, 843]}, "(0, 0, ζ)": {"ζ = 0": [0, 0, 0, 85, 85, 103, 103, 151, 151, 172, 175, 196, 196, 212, 212, 276, 276, 282, 282, 292, 292, 295, 295, 306, 327, 363, 409, 434, 476, 476, 476, 476, 537, 552, 609, 609, 609, 609, 646, 648, 784, 784, 784, 784, 805, 805, 805, 805, 834, 835, 879, 879, 913, 913], "ζ = 1/4*": [24, 24, 44, 70, 70, 116, 116, 131, 146, 146, 199, 199, 210, 210, 213, 277, 277, 281, 281, 285, 293, 293, 295, 295, 341, 361, 412, 430, 476, 476, 476, 476, 540, 550, 609, 609, 609, 609, 647, 648, 784, 784, 784, 784, 805, 805, 805, 805, 834, 834, 879, 879, 913, 913], "ζ = 1/2": [48, 48, 48, 48, 88, 88, 133, 133, 133, 133, 205, 205, 205, 205, 251, 251, 279, 279, 279, 279, 294, 294, 294, 294, 355, 355, 421, 421, 476, 476, 476, 476, 545, 545, 609, 609, 609, 609, 647, 647, 784, 784, 784, 784, 805, 805, 805, 805, 834, 834, 879, 879, 913, 913]}}, "density_of_states": {"bin_width_cm-1": 50, "percent_of_modes": [0, 0, 1, 4, 9, 10, 7, 9, 6, 6, 7, 7, 3, 4, 6, 7, 8, 4, 1]}, "mean_frequency_cm-1": 500, "mean_frequency_by_element_cm-1": {"Al": 376, "Si": 413, "C": 645}, "debye_temperature_of_the_mean_frequency_K": 958, "widest_gap_cm-1": 29, "branch_groups": [{"branches": 40, "range_cm-1": [0, 680], "kinetic_energy_percent": {"Al": 55, "C": 31, "Si": 14}}, {"branches": 14, "range_cm-1": [709, 917], "kinetic_energy_percent": {"C": 82, "Al": 15}}], "zero_point_energy_meV_per_atom": 92.9, "vibrational_free_energy_meV_per_atom": {"50 K": 93, "100 K": 93, "200 K": 89, "298 K": 80, "600 K": 21, "1000 K": -108}, "vibrational_entropy_J_per_K_mol_atoms": {"50 K": 0.1, "100 K": 1.4, "200 K": 6.2, "298 K": 11.5, "600 K": 24.9, "1000 K": 36.6}, "isochoric_heat_capacity_J_per_K_mol_atoms": {"50 K": 0.5, "100 K": 3.7, "200 K": 10.8, "298 K": 15.7, "600 K": 21.8, "1000 K": 23.7}, "isochoric_specific_heat_at_298_K_J_per_g_K": 0.77, "mean_on_site_force_constant_N_per_m": {"Al": 274, "Si": 322, "C": 318}, "rms_displacement_along_one_axis_at_298_K_Å": {"Al": 0.062, "Si": 0.055, "C": 0.06}, "rms_displacement_along_one_axis_at_0_K_Å": {"Al": 0.045, "Si": 0.041, "C": 0.05}, "rms_displacement_by_axis_at_298_K_Å": {"Al": {"c": 0.063, "perpendicular to c": 0.062}, "Si": {"c": 0.053, "perpendicular to c": 0.055}, "C": {"c": 0.06, "perpendicular to c": 0.06}}}, "ground_state": {"method": "r²SCAN", "program": "dft", "energy_above_hull_meV_per_atom": 51, "magnetic_order": "none"}, "notes_on_the_results": {"notes": ["The optical frequencies at Γ are without the shift of the longitudinal modes, which takes none above the highest.", "The zone's boundary is listed only where a wave doubles the cell. The softest mode there has 59% of its kinetic energy on Al, 26% on C and 15% on Si, and moves the atoms mostly perpendicular to c.", "The remaining notes are on the crystal's structure and ground state.", "Learned potentials relaxed some other structures of this formula and put them higher, and DFT didn't calculate them, so one may still be lower."]}, "run_times": {"this_property": ["r²SCAN single point (18 atoms, 216 k-points): 24 s on 4 vCPUs (AMD EPYC).", "r²SCAN single point, 106 runs: from 8 s (18 atoms, 216 k-points) to 1.8 min (108 atoms, 36 k-points) on 16 vCPUs, summing to 68 min.", "r²SCAN DFPT permittivity and Born charges with their ground state (18 atoms, 128 k-points, further k-points of its own for the field's response): 15 s on 16 vCPUs (AMD EPYC).", "phonopy, phonon spectrum and thermal properties from given force constants (18 atoms): 4 s on 4 vCPUs (AMD EPYC).", "phonopy, phonon density of states from given force constants (18 atoms): 3 s on 4 vCPUs (AMD EPYC).", "phonopy, phonon dispersion from given force constants (18 atoms): 2 s on 4 vCPUs (AMD EPYC).", "Together these used 18 vCPU-hours."]}}